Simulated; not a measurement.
{"formula": "Ni2CuSn", "space_group": "Fm-3m", "property": "phonon spectrum", "method": {"name": "harmonic phonons by finite displacements in r²SCAN", "program": "Our DFT code for the forces and phonopy 4.13 for the interpolation, with our own scripts for the force constants and sums", "known_error": "In our tests of r²SCAN, 11 of 136 crystals with a measured structure had an imaginary mode, and in 7 crystals whose lowest mode was at 20i to 73i cm⁻¹, VASP's lay within 9 cm⁻¹ of it."}, "notes": ["The force constants are from frozen waves at 6 distinct wavevectors, on a superlattice that is at least 11 Å across. The softest waves were calculated again with more k-points.", "The electrons are smeared by 0.15 eV, which weakens any anomaly that comes from the Fermi surface.", "The zone's boundary is listed only where a wave doubles the cell.", "In a metal an imaginary mode can depend on the functional: in our test on a compound without moments, one of about 70i cm⁻¹ in r²SCAN was a real 75 in PBEsol.", "The k-points can move a metal's low modes far: in our tests a denser mesh raised one by half in one metal, and made a large imaginary one real in another.", "The dispersion's lines are in the reciprocal axes of the conventional cell, and run from Γ up to the wave that doubles the primitive cell. A point with * is interpolated, which is least sure for the lowest branches, and can make a real mode imaginary.", "A negative frequency is an imaginary one.", "Wavevectors q are in the reciprocal axes of the conventional cell.", "The values leave out spin–orbit coupling.", "The remaining notes are on the crystal's structure and ground state.", "A real form can lie above another if it is made at high pressure or temperature. DFT can also misrank two forms, as r²SCAN puts rutile above anatase, and hcp Co above bcc."], "caution": "Some of these results are doubtful; see the notes after them.", "structure": {"cell": {"a": 5.916}, "sites": [["Ni", "8c", 0.25, 0.25, 0.25], ["Cu", "4a", 0, 0, 0], ["Sn", "4b", 0.5, 0.5, 0.5]], "relaxed_in": "r²SCAN", "starting_structure": "a measured one from the Crystallography Open Database"}, "values": {"has_imaginary_modes": true, "most_imaginary_frequency_cm-1": -23, "most_imaginary_at": "q = (1/2, 1/2, 0)", "highest_frequency_cm-1": 244, "optical_frequencies_at_gamma_cm-1": [162, 162, 162, 169, 169, 169, 228, 228, 228], "frequencies_at_zone_boundary_cm-1": {"X": [31, 31, 146, 146, 147, 172, 172, 180, 184, 186, 244, 244], "L": [63, 63, 103, 103, 104, 132, 197, 197, 197, 213, 217, 217]}, "dispersion_cm-1": {"(ζ, 0, 0)": {"ζ = 0": [0, 0, 0, 162, 162, 162, 169, 169, 169, 228, 228, 228], "ζ = 1/4*": [44, 44, 55, 132, 132, 162, 167, 193, 193, 222, 226, 226], "ζ = 1/2": [73, 73, 107, 107, 109, 159, 166, 201, 201, 211, 228, 228], "ζ = 3/4*": [50, 50, 127, 127, 151, 155, 175, 186, 186, 201, 240, 240], "ζ = 1": [31, 31, 146, 146, 147, 172, 172, 180, 184, 186, 244, 244]}, "(ζ, ζ, 0)": {"ζ = 0": [0, 0, 0, 162, 162, 162, 169, 169, 169, 228, 228, 228], "ζ = 1/4*": [-16, 61, 97, 121, 123, 159, 166, 195, 200, 215, 225, 228], "ζ = 1/2": [-23, 89, 90, 122, 155, 157, 158, 177, 193, 221, 229, 231], "ζ = 3/4*": [16, 74, 123, 124, 144, 149, 164, 180, 204, 217, 230, 239], "ζ = 1": [31, 31, 146, 146, 147, 172, 172, 180, 184, 186, 244, 244]}, "(ζ, ζ, ζ)": {"ζ = 0": [0, 0, 0, 162, 162, 162, 169, 169, 169, 228, 228, 228], "ζ = 1/8*": [21, 21, 66, 134, 148, 148, 180, 180, 192, 221, 227, 227], "ζ = 1/4*": [39, 39, 103, 129, 131, 131, 189, 189, 189, 220, 224, 224], "ζ = 3/8*": [54, 54, 96, 114, 114, 154, 175, 195, 195, 220, 220, 221], "ζ = 1/2": [63, 63, 103, 103, 104, 132, 197, 197, 197, 213, 217, 217]}}, "density_of_states": {"bin_width_cm-1": 20, "percent_of_modes": [1, 3, 5, 6, 6, 7, 9, 11, 12, 12, 8, 18, 1], "percent_imaginary": 0.5}, "mean_frequency_cm-1": null, "zero_point_energy_meV_per_atom": null, "vibrational_entropy_J_per_K_mol_atoms": null, "isochoric_heat_capacity_J_per_K_mol_atoms": null}, "ground_state": {"method": "r²SCAN", "program": "our DFT code", "energy_above_hull_meV_per_atom": 39, "magnetic_order": "none"}, "notes_on_the_results": {"notes": ["There are imaginary modes at 1 of the 6 wavevectors that were calculated. The lowest calculated mode is 23i cm⁻¹ at q = (1/2, 1/2, 0). It has 48% of its kinetic energy on Ni, 37% on Sn and 15% on Cu, and moves the atoms mostly across the wavevector. Ni moves furthest. So the crystal, as calculated, would probably distort at 0 K, unless zero-point motion prevents it. Heat can make such a structure stable, which harmonic phonons can't show.", "The sums over the modes don't count as values, since they need every mode to be real. With every imaginary mode, which is 0.5% of all, taken as a real one of the same size, the sums over the zone give a mean frequency of 154 cm⁻¹, a zero-point energy of 28.6 meV per atom, and at 298 K an entropy of 36.0 and a heat capacity of 23.7 J/(K·mol of atoms).", "The remaining notes are on the crystal's structure and ground state.", "Another structure of this formula, one from Alexandria in space group Pmmn, lies 7 meV per atom below the crystal."]}, "run_times": {"this_property": ["Our DFT code, r²SCAN single point, 2 runs (4 atoms): 7 s (3,456 k-points) and 17 s (20×20×20 k-mesh) on 4 vCPUs (AMD EPYC).", "Our DFT code, r²SCAN single point, 13 runs: from 17 s (4 atoms, 3,456 k-points) to 3.8 min (16 atoms, 2,000 k-points) on 16 vCPUs (AMD EPYC), summing to 20 min.", "phonopy, phonon spectrum and thermal properties from given force constants (4 atoms): 1 s on 4 vCPUs (Intel Xeon).", "phonopy, phonon density of states from given force constants (4 atoms): 1 s on 4 vCPUs (Intel Xeon).", "phonopy, phonon dispersion from given force constants (4 atoms): 1 s on 4 vCPUs (Intel Xeon).", "Together these used 5.3 vCPU-hours."]}}